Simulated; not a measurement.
{"formula": "Hf4Ni3Pt", "space_group": "Pmm2", "property": "orbital make-up of the electronic states", "method": {"name": "r²SCAN, with Löwdin's projections of the states", "program": "our DFT code", "known_error": "In our tests on 61 crystals, our DFT code and VASP agreed within 0.05 eV on a centre and 1 point on a share nine times in ten, but another choice of orbitals often changes a share by 10 to 60% of itself, and typically moves a centre by 0.1 eV, or by 0.3 for an early metal's d and 0.7 for a metal's p."}, "notes": ["Our DFT code projects the states on free atoms' orbitals, made orthogonal by Löwdin's method, and our own script averages over energy, so counts and shares are approximate.", "A shell's centre is the mean energy of the middle 80% of its filled states, over all its element's atoms, and its marks are the means around their 10% and 90% points. Its count includes its share of the bonds, so a formally empty shell has one too.", "Energies are from the Fermi level, and states are counted down to −12 eV, or −17 for Hf 5d. A shell may have gaps between its marks, so its centre is a mean and needn't be a level. Weight in a distant band can pull a mark far out, and the centre too.", "Densities of states are of both spins, and are converged to about 5%, except beside narrow peaks and in dips. Those at the Fermi level are averaged over about 0.1 eV, so beside a steep edge they take in its tail.", "The rest of the states lies in shells that aren't named, such as most elements' outer s, or in no orbital, as between the atoms. Most metals' empty p shells aren't projected on, so their neighbours' counts and shares take in part of that weight.", "These states are calculated without spin–orbit coupling, which would split Hf 5d and Pt 5d."], "structure": {"cell": {"a": 3.272, "b": 4.121, "c": 9.929}, "sites": [["Hf", "1a", 0, 0, 0], ["Hf", "1b", 0, 0.5, 0.2949], ["Hf", "1c", 0.5, 0, 0.5076], ["Hf", "1d", 0.5, 0.5, 0.7775], ["Ni", "1a", 0, 0, 0.7275], ["Ni", "1b", 0, 0.5, 0.5636], ["Ni", "1c", 0.5, 0, 0.2403], ["Pt", "1d", 0.5, 0.5, 0.0616]], "relaxed_in": "r²SCAN", "starting_structure": "a calculated one from the Alexandria database"}, "values": {"filled_shells": {"Hf 5d": {"electrons_per_atom": 3.1, "centre_eV": -2.55, "lower_mark_eV": -5.1, "upper_mark_eV": -0.4}, "Ni 3d": {"electrons_per_atom": 8.8, "centre_eV": -2.39, "lower_mark_eV": -3.5, "upper_mark_eV": -1.5}, "Pt 5d": {"electrons_per_atom": 8.8, "centre_eV": -4.57, "lower_mark_eV": -5.6, "upper_mark_eV": -2.5}}, "states_at_the_fermi_level_per_eV_per_atom": 0.55, "mean_states_per_eV_per_atom_in_ranges_from_the_fermi_level": {"−1.5 to 0 eV": 0.68, "−0.3 to 0 eV": 0.61, "0 to 0.3 eV": 0.5, "0 to 1.5 eV": 0.81}, "shares_at_the_fermi_level_percent": {"Hf 5d": 60, "Ni 3d": 15, "Pt 5d": 3, "the rest": 22}, "states_at_the_fermi_level_per_eV_per_atom_of_its_element": {"Hf 5d": 0.65, "Ni 3d": 0.22, "Pt 5d": 0.11}}, "ground_state": {"method": "r²SCAN", "program": "our DFT code", "energy_above_hull_meV_per_atom": 17, "magnetic_order": "none"}, "notes_on_the_results": {"notes": ["Within 1.5 eV of the Fermi level the density of states, per eV and atom and averaged over about 0.1 eV, is highest (1.03) at +0.80 eV. Within 1.5 eV of the Fermi level it is lowest (0.49) at +0.20 eV."]}, "run_times": {"this_property": ["Our DFT code, r²SCAN single point with density of states (8 atoms, 396 k-points, 2,240-point k-mesh for the density of states): 64 s on 16 vCPUs (AMD EPYC)."]}}